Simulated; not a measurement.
{"formula": "MgIn6Ga", "space_group": "P4/mmm", "property": "electric field gradients and quadrupole couplings", "method": {"name": "r²SCAN", "program": "our DFT code", "known_error": "In our tests on 74 crystals, 83 quadrupole couplings of various elements lay typically 10% from the measured ones, and within 25% four times in five, though small ones can be far off."}, "notes": ["The gradients are for atoms at rest. Vzz is the tensor's principal value of largest size. A coupling is the size of eQVzz/h, for the isotope's tabulated quadrupole moment Q (Stone, IAEA, INDC(NDS)-0833, 2021). A site's number counts its element's sites in the structure's order.", "Spin–orbit coupling is left out, which can move the gradients at and beside In. In our tests it moved some heavy elements' by next to nothing, and Bi's in Bi₂Se₃ by over half.", "At Mg, In1 and In3, a coarser mesh of k-points may change the gradient by up to a quarter, or by 0.04 × 10²¹ V/m² where it is small."], "caution": "Some of these results are doubtful; see the notes after them.", "structure": {"cell": {"a": 4.544, "c": 9.419}, "sites": [["Mg", "1a", 0, 0, 0], ["In", "1c", 0.5, 0.5, 0], ["In", "1d", 0.5, 0.5, 0.5], ["In", "4i", 0, 0.5, 0.2487], ["Ga", "1b", 0, 0, 0.5]], "relaxed_in": "r²SCAN", "starting_structure": "a calculated one from the Alexandria database"}, "values": {"sites": {"Mg": {"Vzz_1e21_V_per_m2": 0.1, "asymmetry": 0.0, "isotope": "25Mg", "quadrupole_coupling_size_MHz": 0.499, "highest_NQR_line_MHz": 0.15}, "In1": {"Vzz_1e21_V_per_m2": 4.73, "asymmetry": 0.0, "isotope": "115In", "quadrupole_coupling_size_MHz": 88.3, "highest_NQR_line_MHz": 14.7}, "In2": {"Vzz_1e21_V_per_m2": null}, "In3": {"Vzz_1e21_V_per_m2": -1.41, "asymmetry": 0.03, "isotope": "115In", "quadrupole_coupling_size_MHz": 26.3, "highest_NQR_line_MHz": 4.39}, "Ga": {"Vzz_1e21_V_per_m2": 1.16, "asymmetry": 0.0, "Vzz_axis": "along c", "isotope": "69Ga", "quadrupole_coupling_size_MHz": 4.79, "highest_NQR_line_MHz": 2.39}}}, "ground_state": {"method": "r²SCAN", "program": "our DFT code", "energy_above_hull_meV_per_atom": 53, "magnetic_order": "none"}, "repeats": [{"of": "a calculation of field gradients", "report": ["Where the record gives no value, any figure that this repeat has for it isn't a value either.", "Electric field gradients at Ga, by VASP in r²SCAN, for the crystal at rest. Vzz is the tensor's principal value of largest size, in 10²¹ V/m², and η its asymmetry. C_Q is the size of eQVzz/h, for ⁶⁹Ga, which has spin 3/2 and Q = +171 mb. Every atom is held where it was in our DFT code's calculation of the field gradients.", "Ga: Vzz = +1.08 along c and η = 0, so ⁶⁹Ga has C_Q = 4.47 MHz and its NQR line at 2.24 MHz. A coarser mesh of k-points changes it by 5%.", "Vzz at other sites: Mg +0.14, In1 +4.48, In2 −0.70, In3 −1.30.", "Spin–orbit coupling is left out, which can move the gradients at and beside In.", "In our tests in r²SCAN, gradients of over 10²¹ V/m² differed between the two codes by 2.5% in the median, and by 14% or more at one site in ten.", "The number of sites follows from the structure, which the repeat holds, so it isn't checked."]}], "notes_on_the_results": {"notes": ["In 10²¹ V/m², Vzz comes out as −0.59 (asymmetry 0.00) at In2. That isn't given as a value, since it changes much with the k-points.", "At Ga, a coarser mesh of k-points changes the gradient by 5%.", "By Löwdin's projections, Ga's p orbital along the axis of Vzz holds 0.52 electrons, and the two across it 0.56 each on average. These counts move charge from anions to cations, so they compare only between sites with like neighbours, and to about 0.03 electron. In our tests an imbalance of under 0.2 electron followed the gradient poorly."]}, "run_times": {"this_property": ["Our DFT code, r²SCAN single point with electric field gradients (8 atoms, 1,944 k-points): 14 s on 16 vCPUs (AMD EPYC).", "Our DFT code, r²SCAN single point with electric field gradients (8 atoms, 968 k-points): 25 s on 4 vCPUs (AMD EPYC).", "Our DFT code, r²SCAN single point (8 atoms, 486 k-points): 23 s on 4 vCPUs (AMD EPYC).", "Together these used 6.9 vCPU-minutes."]}}